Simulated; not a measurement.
{"formula": "NaBa3RhO6", "space_group": "R-3c", "property": "relaxed structure and formation energy", "method": {"name": "r²SCAN", "program": "dft", "known_error": "On oxides and halides in our tests, it missed measured formation enthalpies by 0.07 eV per atom and volumes by 1% on average. Its competing phases and elements may have used any of our builds. Put on one zero, their energies agreed within 0.13 meV per atom in nine of ten, but about one magnetic run in fifty ended in another state."}, "notes": ["A learned potential took the relaxation's first steps, and DFT finished it. No distortion of lower symmetry was looked for, except any that an order of spins or orbitals brings, so the crystal may be unstable against one.", "The hull is built from a list of measured and predicted phases of these elements, in the same method. Most of those were relaxed by a learned potential and then loosely by DFT, which in a few left the potential's cell as it was.", "In our tests the cohesive energies of 22 transition metals missed by 0.4 eV per atom on average, and a compound carries its elements' errors in proportion.", "The formation energy is relative to bcc Na, bcc Ba, fcc Rh and O₂ molecules.", "Our list of phases has no other structure of this formula, so none was compared.", "Without a U, r²SCAN can turn an insulating oxide or halide with moments into a metal.", "The calculation leaves out spin–orbit coupling, which is strong on Rh, and can change or remove the moments, and with them the order and any gap.", "r²SCAN can give a metal moments that are too large, or that the real one lacks, and can choose the wrong order."], "caution": "Some of these results are doubtful; see the notes after them.", "structure": {"cell": {"a": 10.116, "c": 11.875}, "sites": [["Na", "6a", 0, 0, 0.25], ["Ba", "18e", 0.3582, 0, 0.25], ["Rh", "6b", 0, 0, 0], ["O", "36f", 0.0173, 0.1674, 0.4012]], "relaxed_in": "r²SCAN", "before_relaxation": {"source": "a calculated one from the Open Quantum Materials Database", "space_group": "R-3c", "cell": {"a": 10.136, "c": 11.912}, "sites": [["Na", "6a", 0, 0, 0.25], ["Ba", "18e", 0.3585, 0, 0.25], ["Rh", "6b", 0, 0, 0], ["O", "36f", 0.0182, 0.1691, 0.3998]]}}, "values": {"formation_energy_eV_per_atom": -2.199, "energy_above_hull_meV_per_atom": 0, "cohesive_energy_eV_per_atom": 4.9, "band_gap_eV": 0.0, "states_at_fermi_level_per_eV_per_atom": 0.13, "unenhanced_sommerfeld_coefficient_mJ_per_K2_per_mol_of_atoms": 0.3, "density_g_per_cm3": 6.0, "volume_Å3_per_atom": 15.95, "magnetic_order": "ferromagnetic", "kind_of_order_is_decided_in_this_method": true, "net_moment_μB_per_formula_unit": 2.0, "dimensions_of_bonding": 3, "is_polar": false, "nearest_neighbours_Å": {"Rh–O": 1.99, "Na–O": 2.41, "Ba–O": 2.71}, "neighbours": {"Na": "6 O at 2.41 Å [distorted NaO₆ trigonal prism]", "Ba": "8 O at 2.71 to 2.87 Å", "Rh": "6 O at 1.99 Å [RhO₆ octahedron]", "O": "1 Rh at 1.99 Å, 1 Na at 2.41 Å and 4 Ba at 2.71 to 2.87 Å"}, "shortest_distances_of_other_pairs_Å": {"Na–Rh": 2.97, "Ba–Rh": 3.4, "Na–Ba": 3.62, "Ba–Ba": 3.81}, "lowest_mixture_of_other_formulas": [{"formula": "NaBa4Rh2O9", "space_group": "P321", "share_of_atoms": 0.582, "formation_energy_eV_per_atom": -2.122, "structure_is_by_analogy": true}, {"formula": "BaO", "space_group": "Fm-3m", "share_of_atoms": 0.218, "formation_energy_eV_per_atom": -2.759, "structure_is_from": "the Materials Project"}, {"formula": "Na3RhO4", "space_group": "C2/m", "share_of_atoms": 0.145, "formation_energy_eV_per_atom": -1.4, "structure_is_from": "our own calculations"}, {"formula": "BaO2", "space_group": "I4/mmm", "share_of_atoms": 0.054, "formation_energy_eV_per_atom": -2.087, "structure_is_from": "the Materials Project"}], "energy_above_that_mixture_meV_per_atom": -45}, "notes_on_the_results": {"notes": ["The states at the Fermi level are averaged over about 0.1 eV. Its bands overlap so little that this average may be what gives it most of them, so they and the Sommerfeld coefficient are only rough.", "Through its 6 O, Na shares faces with 2 Rh, edges with 9 Ba, and corners with 6 Ba. Through its 8 O, Ba shares faces with 4 Ba and 2 Rh, edges with 3 Na and 4 Ba, and corners with 2 Na, 4 Ba and 2 Rh. Through its 6 O, Rh shares faces with 2 Na and 6 Ba, and corners with 6 Ba.", "The relaxed crystal is itself among the listed phases, one from OQMD.", "A distortion to a lower symmetry strains the crystal by up to 0.4% and shifts atoms by up to 0.05 Å, which is averaged out in the structure that is given. Before that averaging, Rh has 6 O (2 at 1.95 and 4 at 2.02 Å).", "Any gap is under 0.05 eV, as the valence and conduction bands touch or nearly do. They are at most 0.03 eV apart."]}, "run_times": {"relaxation_and_ground_state": ["The learned potential PET-MAD, first guess at the structure, which DFT may not use (22 atoms): 12 s on 4 vCPUs (AMD EPYC).", "r²SCAN single point, 4 runs (22 atoms): from 18 s (54 k-points, light settings) to 39 s (4×4×4 k-mesh, spin-polarised, light settings) on 4 vCPUs (Intel Xeon), summing to 2.1 min.", "r²SCAN single point, 15 runs (spin-polarised): from 12 s (22 atoms, 54 k-points, light settings) to 2.5 min (44 atoms, 144 k-points) on 16 vCPUs, summing to 12 min.", "r²SCAN relaxation, 3 runs (spin-polarised): from 51 s (22 atoms, 112 k-points, 5 steps) to 4.1 min (44 atoms, 250 k-points, 5 steps) on 16 vCPUs, summing to 6.3 min.", "r²SCAN single point (22 atoms, 54 k-points, spin-polarised, light settings): 12 s on 16 vCPUs (Intel Xeon).", "r²SCAN single point with band energies, 4 runs (22 atoms, 250 k-points, spin-polarised): from 34 s (bands at 15 k-points) to 2.1 min (bands at 203 k-points) on 16 vCPUs, summing to 5.0 min.", "Together these used 6.5 vCPU-hours."]}}